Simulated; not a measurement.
{"formula": "GaAl3N4", "space_group": "Pm", "property": "pair of antisites", "of": {"defect": "Al and Ga on each other's sites", "charge": 0}, "method": {"name": "r²SCAN supercell, relaxed in a fixed cell", "program": "dft", "known_error": "It wasn't checked against measurement; in our tests larger cells changed it by up to 0.52 eV, and may change it by more where the two atoms aren't neighbours or leave their sites."}, "notes": ["Two nearby atoms of unlike elements, from among Al and Ga, were exchanged in a supercell of 96 atoms that repeats every 10.8 Å, and all atoms were relaxed in the fixed cell.", "Only the neutral defect was calculated, though in a crystal with a gap a charged one may cost less.", "An element's sites are numbered in the order in which the structure lists them.", "The remaining notes are on the crystal's structure and ground state.", "The gap in r²SCAN is typically 20 to 30% too narrow, by our tests."], "caution": "Some of these results are doubtful; see the notes after them.", "values": {"energy_to_exchange_two_nearby_atoms_eV": -0.04}, "structure": {"cell": {"a": 5.038, "b": 3.125, "c": 5.411, "beta": 90.04}, "sites": [["Ga", "1a", 0, 0, 0], ["Al", "1a", 0.4985, 0, 0.3346], ["Al", "1b", 0.4988, 0.5, 0.8313], ["Al", "1b", 0.9992, 0.5, 0.4989], ["N", "1a", 0.3888, 0, 0.9999], ["N", "1a", 0.8761, 0, 0.3403], ["N", "1b", 0.3768, 0.5, 0.4991], ["N", "1b", 0.8741, 0.5, 0.8255]], "relaxed_in": "r²SCAN", "starting_structure": "a calculated one from the Materials Project"}, "ground_state": {"method": "r²SCAN", "program": "dft", "energy_above_hull_meV_per_atom": 4, "magnetic_order": "none"}, "notes_on_the_results": {"notes": ["The cheapest pair is Al1–Ga (3.11 Å), whose exchange takes −0.04 eV. Since that is below zero, the crystal is lower with some atoms exchanged than in this order.", "The mean distance to the atoms that were nearest to each site goes from 1.90 to 1.95 Å with Ga on Al1's site (4 N) and from 1.94 to 1.89 Å with Al on Ga's site (4 N).", "The crystal's gap in r²SCAN is 4.15 eV, and the swap leaves no level deep in it, and no free electrons or holes.", "A learned potential (PET-OMat) gave DFT its first guesses, and found no other low minimum by pushing the atoms around this pair, leaving aside any in which it goes back. Also relaxed: Al1–Ga (3.09 Å), at the same energy; Al2–Ga (3.10 Å), 0.01 eV higher; Al3–Ga (3.12 Å), 0.04 eV higher; Al3–Ga (3.13 Å), 0.04 eV higher."]}, "run_times": {"this_property": ["The learned potential PET-OMat, relaxations of a supercell with an antisite pair (96 atoms, 5 defect positions): 39 s on 16 vCPUs (AMD EPYC).", "r²SCAN relaxation in a fixed cell, 6 runs (96 atoms, 9 k-points, 4 steps): 23 to 34 s each on 16 vCPUs (AMD EPYC), summing to 2.7 min.", "r²SCAN single point, 15 runs (96 atoms): from 27 s to 39 s (both of those: 9 k-points, spin-polarised) on 16 vCPUs (AMD EPYC), summing to 8.2 min.", "r²SCAN single point, 2 runs (8 atoms): 5 s (240 k-points) and 5 s (108 k-points) on 4 vCPUs.", "Together these used 3.1 vCPU-hours.", "Its runs, timed or not, include those on the perfect crystal."]}}